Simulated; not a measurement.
{"material": "amorphous Y₀.₈Ta₀.₂O₁.₇ on Si₃Ge", "family": "amorphous insulators on silicon, germanium and other cubic channels", "design": {"channel": "Si3Ge", "host": "Y", "guest": "Ta", "share": 0.2, "nitrogen": 0}, "what": "one periodic stack of amorphous Y₀.₈Ta₀.₂O₁.₇ and Si₃Ge(001), with two interfaces", "formula": "Ta8Y32Ge24O84Si64", "method": "A stack is periodic, with two abrupt interfaces on Si₃Ge(001), and has no native oxide, interlayer, hydrogen or fixed charge. The insulator has just enough extra anions to take the electrons of the faces' cut bonds. The channel is an unstrained, ordered cell of eight atoms, and not a random alloy. The insulator was melted and quenched between the faces by the learned potential PET-MAD, with every mass set to 25 u, under restraints that keep the channel whole, its back bonds free of anions, the anions apart and the film unpolarised. Then r²SCAN relaxed it for up to about eight steps at one k-point, with the channel's inner planes held, and lined up the two sides by the potentials at their atoms. The insulator's edges are medians over 6 cells of the glass alone, which PET-MAD quenched and r²SCAN relaxed. They are from PBE0 with 1/ε∞ of exact exchange, in one snapshot of PET-MAD's zero-point and 300 K vibrations. The channel's edges are HSE06's at r²SCAN's lattice, with the valence edge raised as spin–orbit coupling raises r²SCAN's. The code is our DFT code, but for the channel's lattice and spin–orbit shift and the glass's ε∞, which are VASP's.", "check_against_measurements": {"summary": "This method failed its check, against internal photoemission from one group on 12 channels and photoemission from seven groups on silicon. Between channels, a change in the insulator's conduction edge over the channel's valence edge was 0.68 eV off (root mean square), where 0.5 was allowed and predicting no change gives 0.70. A change of insulator was 0.69 eV off for electrons, against 0.64, and 0.87 for holes, against 0.92. Without silica, both were about twice as far off as predicting no change. Against internal photoemission, the conduction edges of insulators other than silica lay 0.5 eV too low on silicon, on average, and 0.5 eV too high on germanium. Barriers for holes were 0.7 eV too high on average, and Al₂O₃'s and HfO₂'s on silicon 0.9 to 2.3 eV too high. Nine of the alloy channels weren't compared, SiGe among them. The channel's gap, which the barrier for electrons subtracts, is unchecked, as are the density, the permittivity and the bonds.", "properties": {}}, "caveats": ["The potential feels no long-range field, and it sets where the ions near the interface end up, and so the interface's dipole. Melting eight pairs again in r²SCAN moved their mean barriers by up to 0.7 eV, and the standard errors leave that out.", "A stack has a gap if r²SCAN gives it over 0.3 eV at its one k-point. The others are averaged in, and the mean is unsound if they are the majority.", "By our own rule, a cell is partly crystallised if its cations' strongest Bragg peak is over half a perfect crystal's. Glassy ones have 0.15 to 0.4 of it, and some lie between.", "The hybrid's gaps of these glasses can miss those of real films by about 2 eV either way. Silica's is 9.9 eV against a measured 8.9 (Afanas'ev and Stesmans, 2000)."], "against_photoemission": "This very pair wasn't compared. In the check's Y₂O₃ on Si, the insulator's conduction edge over the channel's valence edge is 0.13 eV below the median of 2 series of measurements (whose values span 0.4 eV), and the barrier for holes is 0.14 eV below the median of 2 series of measurements (whose values span 0.8 eV). This design may miss by another amount.", "this_stack": {"electron_barrier_ev": 1.168, "hole_barrier_ev": 3.755, "r2scan_gap_at_one_k_point_ev": 1.038}, "mean_of_all_stacks": {"electron_barrier_ev": 1.748, "hole_barrier_ev": 3.175, "percent_with_a_gap": 100.0}, "partly_crystallised": false, "strongest_bragg_peak_of_the_cations": 0.269, "mean_atom_of_the_channel_faces": {"bonds_to_insulator_anions": 2.062, "bonds_to_insulator_cations": 0.0, "bonds_along_the_face": 0.0, "share_with_under_four_bonds": 0.0}, "largest_force_left_ev_angstrom": 0.129, "quench_ps": 13.8, "structure_from_learned_potential": {"lattice_angstrom": [[10.99, 0.0, 0.0], [0.0, 10.99, 0.0], [0.0, 0.0, 31.423]], "sites_fractional": [["Si", 0.0373, 0.0155, 0.444], ["Si", 0.2342, 0.2387, 0.4373], ["Si", 0.9934, 0.4781, 0.4421], ["Si", 0.2765, 0.7645, 0.4379], ["Si", 0.4785, 0.977, 0.4398], ["Si", 0.7835, 0.2736, 0.4402], ["Si", 0.5357, 0.5303, 0.44], ["Si", 0.7381, 0.741, 0.4411], ["Ge", 0.1227, 0.374, 0.3929], ["Si", 0.3815, 0.1289, 0.397], ["Ge", 0.128, 0.8707, 0.3961], ["Si", 0.3859, 0.6254, 0.3949], ["Ge", 0.6322, 0.3749, 0.3974], ["Si", 0.8862, 0.1237, 0.3989], ["Ge", 0.6238, 0.8732, 0.3952], ["Si", 0.8847, 0.629, 0.3995], ["Si", 0.9991, 0.2459, 0.3499], ["Ge", 0.2537, 0.0036, 0.351], ["Si", 0.9999, 0.7496, 0.3517], ["Ge", 0.254, 0.5025, 0.3506], ["Si", 0.5029, 0.2525, 0.352], ["Ge", 0.7542, 0.0031, 0.3525], ["Si", 0.5015, 0.7511, 0.3492], ["Ge", 0.7562, 0.5058, 0.3518], ["Si", 0.1236, 0.1264, 0.306], ["Si", 0.3764, 0.3736, 0.306], ["Si", 0.1236, 0.6264, 0.306], ["Si", 0.3764, 0.8736, 0.306], ["Si", 0.6236, 0.1264, 0.306], ["Si", 0.8764, 0.3736, 0.306], ["Si", 0.6236, 0.6264, 0.306], ["Si", 0.8764, 0.8736, 0.306], ["Si", 0.9986, 0.0014, 0.2633], ["Si", 0.2514, 0.2486, 0.2633], ["Si", 0.9986, 0.5014, 0.2633], ["Si", 0.2514, 0.7486, 0.2633], ["Si", 0.4986, 0.0014, 0.2633], ["Si", 0.7514, 0.2486, 0.2633], ["Si", 0.4986, 0.5014, 0.2633], ["Si", 0.7514, 0.7486, 0.2633], ["Ge", 0.1236, 0.3736, 0.2196], ["Si", 0.3764, 0.1264, 0.2196], ["Ge", 0.1236, 0.8736, 0.2196], ["Si", 0.3764, 0.6264, 0.2196], ["Ge", 0.6236, 0.3736, 0.2196], ["Si", 0.8764, 0.1264, 0.2196], ["Ge", 0.6236, 0.8736, 0.2196], ["Si", 0.8764, 0.6264, 0.2196], ["Si", 0.9986, 0.2486, 0.1749], ["Ge", 0.2514, 0.0014, 0.1749], ["Si", 0.9986, 0.7486, 0.1749], ["Ge", 0.2514, 0.5014, 0.1749], ["Si", 0.4986, 0.2486, 0.1749], ["Ge", 0.7514, 0.0014, 0.1749], ["Si", 0.4986, 0.7486, 0.1749], ["Ge", 0.7514, 0.5014, 0.1749], ["Si", 0.1236, 0.1264, 0.1312], ["Si", 0.3764, 0.3736, 0.1312], ["Si", 0.1236, 0.6264, 0.1312], ["Si", 0.3764, 0.8736, 0.1312], ["Si", 0.6236, 0.1264, 0.1312], ["Si", 0.8764, 0.3736, 0.1312], ["Si", 0.6236, 0.6264, 0.1312], ["Si", 0.8764, 0.8736, 0.1312], ["Si", 0.997, 0.0045, 0.0858], ["Si", 0.2514, 0.2477, 0.0892], ["Si", 0.9949, 0.5051, 0.0896], ["Si", 0.2526, 0.7476, 0.085], ["Si", 0.4934, 0.0045, 0.0882], ["Si", 0.7467, 0.2511, 0.085], ["Si", 0.4971, 0.5021, 0.0876], ["Si", 0.7461, 0.7522, 0.0907], ["Ge", 0.1152, 0.3729, 0.0484], ["Si", 0.3869, 0.142, 0.0446], ["Ge", 0.1235, 0.8739, 0.0414], ["Si", 0.3805, 0.6217, 0.0398], ["Ge", 0.6107, 0.3736, 0.0409], ["Si", 0.8721, 0.1321, 0.0389], ["Ge", 0.6101, 0.8644, 0.0467], ["Si", 0.8764, 0.6383, 0.0484], ["Si", 0.0206, 0.2437, 0.9981], ["Ge", 0.2411, 0.0277, 0.0012], ["Si", 0.9765, 0.7672, 0.9999], ["Ge", 0.258, 0.4719, 0.0007], ["Si", 0.4816, 0.3003, 0.9831], ["Ge", 0.7591, 0.9667, 0.0031], ["Si", 0.5174, 0.7312, 0.9943], ["Ge", 0.7362, 0.5296, 0.0044], ["Y", 0.3674, 0.4878, 0.9008], ["Ta", 0.8702, 0.5405, 0.838], ["O", 0.316, 0.2378, 0.7523], ["O", 0.4639, 0.1974, 0.6302], ["O", 0.5182, 0.3963, 0.9447], ["O", 0.9843, 0.2024, 0.5607], ["O", 0.1776, 0.5348, 0.6383], ["O", 0.691, 0.94, 0.7724], ["O", 0.2616, 0.0106, 0.9448], ["O", 0.3617, 0.4663, 0.5578], ["Y", 0.3154, 0.059, 0.6194], ["Y", 0.1533, 0.6651, 0.8204], ["O", 0.8811, 0.8272, 0.7355], ["O", 0.7069, 0.2184, 0.9089], ["O", 0.8191, 0.374, 0.8516], ["O", 0.0455, 0.4617, 0.7412], ["O", 0.6248, 0.066, 0.6977], ["O", 0.2127, 0.5138, 0.9475], ["O", 0.3841, 0.4045, 0.6866], ["Y", 0.5583, 0.5242, 0.5581], ["O", 0.485, 0.9413, 0.6062], ["Ta", 0.205, 0.1283, 0.7198], ["O", 0.1195, 0.1372, 0.9869], ["O", 0.6762, 0.7648, 0.8311], ["O", 0.1689, 0.9737, 0.7469], ["O", 0.217, 0.6662, 0.7538], ["Y", 0.8415, 0.8389, 0.8031], ["O", 0.4813, 0.81, 0.7757], ["O", 0.4462, 0.5384, 0.7556], ["Y", 0.3951, 0.2103, 0.832], ["Y", 0.0076, 0.5119, 0.9336], ["O", 0.5314, 0.004, 0.4861], ["O", 0.0759, 0.5083, 0.4827], ["O", 0.1222, 0.0526, 0.6616], ["O", 0.9401, 0.655, 0.7968], ["O", 0.6789, 0.9888, 0.868], ["Ta", 0.6749, 0.3513, 0.7998], ["O", 0.2197, 0.9952, 0.5593], ["O", 0.6809, 0.962, 0.9516], ["O", 0.8066, 0.6126, 0.8849], ["Y", 0.545, 0.5462, 0.6942], ["O", 0.0296, 0.1452, 0.8735], ["O", 0.8004, 0.2101, 0.6217], ["O", 0.3471, 0.0626, 0.6938], ["O", 0.2554, 0.0833, 0.8539], ["Y", 0.661, 0.838, 0.7108], ["O", 0.7331, 0.2183, 0.4835], ["O", 0.4625, 0.0848, 0.887], ["Y", 0.7925, 0.2067, 0.5477], ["O", 0.4743, 0.8327, 0.8615], ["O", 0.0806, 0.199, 0.7655], ["O", 0.469, 0.7886, 0.9501], ["Y", 0.1501, 0.1575, 0.5302], ["O", 0.9979, 0.73, 0.6661], ["O", 0.5252, 0.1666, 0.9664], ["O", 0.323, 0.5932, 0.8434], ["O", 0.4776, 0.0547, 0.7989], ["Y", 0.677, 0.4301, 0.9062], ["Y", 0.48, 0.2231, 0.7005], ["Ta", 0.5622, 0.9203, 0.8163], ["O", 0.722, 0.5244, 0.7992], ["O", 0.6371, 0.6478, 0.9776], ["Ta", 0.1406, 0.6952, 0.6276], ["O", 0.2606, 0.2962, 0.4848], ["O", 0.6424, 0.3727, 0.6721], ["O", 0.8113, 0.5514, 0.6321], ["Y", 0.3214, 0.8162, 0.7283], ["O", 0.8849, 0.3793, 0.4537], ["O", 0.2113, 0.2319, 0.5977], ["Y", 0.274, 0.4993, 0.4989], ["O", 0.9159, 0.1266, 0.7062], ["O", 0.4885, 0.7551, 0.687], ["O", 0.7787, 0.8881, 0.652], ["O", 0.2968, 0.3187, 0.8799], ["O", 0.015, 0.7504, 0.5835], ["O", 0.2554, 0.7277, 0.5818], ["Y", 0.5074, 0.6283, 0.8144], ["Y", 0.6335, 0.8926, 0.5284], ["O", 0.3686, 0.8775, 0.4485], ["Y", 0.842, 0.1461, 0.8608], ["Ta", 0.9833, 0.3043, 0.7285], ["Y", 0.9111, 0.6282, 0.7207], ["O", 0.6301, 0.7198, 0.5718], ["O", 0.701, 0.3864, 0.5765], ["Y", 0.101, 0.0358, 0.8158], ["O", 0.8101, 0.4746, 0.9574], ["O", 0.0216, 0.6869, 0.9608], ["Y", 0.3123, 0.9192, 0.8873], ["O", 0.0182, 0.3139, 0.9522], ["O", 0.1348, 0.1316, 0.453], ["Y", 0.3275, 0.3911, 0.6194], ["O", 0.7172, 0.6468, 0.712], ["O", 0.1594, 0.849, 0.8433], ["O", 0.8392, 0.3191, 0.7605], ["O", 0.034, 0.9676, 0.4931], ["Y", 0.0266, 0.2117, 0.6311], ["O", 0.139, 0.2749, 0.6906], ["O", 0.4773, 0.5026, 0.4865], ["Y", 0.8216, 0.7323, 0.6091], ["Y", 0.4372, 0.7527, 0.6189], ["Y", 0.7509, 0.1232, 0.7474], ["Y", 0.1401, 0.8314, 0.5334], ["Y", 0.9655, 0.9341, 0.6867], ["O", 0.9057, 0.0178, 0.811], ["Y", 0.6382, 0.0592, 0.6275], ["O", 0.8761, 0.8662, 0.9839], ["O", 0.0321, 0.5272, 0.8617], ["O", 0.9195, 0.3596, 0.6706], ["Y", 0.6297, 0.757, 0.9031], ["O", 0.5445, 0.3684, 0.8387], ["O", 0.2368, 0.7109, 0.4847], ["Ta", 0.604, 0.0873, 0.9184], ["O", 0.4902, 0.5559, 0.6235], ["O", 0.6421, 0.6289, 0.4525], ["O", 0.7646, 0.8105, 0.4852], ["O", 0.3336, 0.3281, 0.9845], ["Ta", 0.7679, 0.3829, 0.6349], ["O", 0.7207, 0.0289, 0.564], ["O", 0.2494, 0.7907, 0.6614], ["O", 0.7086, 0.187, 0.813], ["Y", 0.2675, 0.4615, 0.7365], ["O", 0.5983, 0.2976, 0.7511], ["O", 0.5537, 0.5821, 0.8854], ["Y", 0.1765, 0.1915, 0.9137]]}, "structure_after_r2scan": {"lattice_angstrom": [[10.99, 0.0, 0.0], [0.0, 10.99, 0.0], [0.0, 0.0, 31.423]], "sites_fractional": [["Si", 0.0368, 0.0148, 0.4418], ["Si", 0.2338, 0.2374, 0.4355], ["Si", 0.993, 0.4783, 0.4403], ["Si", 0.278, 0.7643, 0.4363], ["Si", 0.4792, 0.9763, 0.439], ["Si", 0.7845, 0.2736, 0.4386], ["Si", 0.5331, 0.5295, 0.438], ["Si", 0.7362, 0.7387, 0.4398], ["Ge", 0.1227, 0.3737, 0.392], ["Si", 0.3835, 0.1294, 0.3971], ["Ge", 0.1278, 0.8691, 0.3953], ["Si", 0.386, 0.6257, 0.3937], ["Ge", 0.6311, 0.3736, 0.3971], ["Si", 0.8862, 0.1235, 0.3982], ["Ge", 0.6242, 0.8734, 0.3947], ["Si", 0.8851, 0.6301, 0.3995], ["Si", 0.999, 0.2452, 0.3492], ["Ge", 0.2546, 0.0043, 0.3509], ["Si", 0.9991, 0.7488, 0.3509], ["Ge", 0.2541, 0.5025, 0.3498], ["Si", 0.5028, 0.2521, 0.3513], ["Ge", 0.7544, 0.0035, 0.3516], ["Si", 0.5025, 0.7519, 0.3486], ["Ge", 0.7562, 0.5062, 0.3517], ["Si", 0.1236, 0.1264, 0.306], ["Si", 0.3764, 0.3736, 0.306], ["Si", 0.1236, 0.6264, 0.306], ["Si", 0.3764, 0.8736, 0.306], ["Si", 0.6236, 0.1264, 0.306], ["Si", 0.8764, 0.3736, 0.306], ["Si", 0.6236, 0.6264, 0.306], ["Si", 0.8764, 0.8736, 0.306], ["Si", 0.9986, 0.0014, 0.2633], ["Si", 0.2514, 0.2486, 0.2633], ["Si", 0.9986, 0.5014, 0.2633], ["Si", 0.2514, 0.7486, 0.2633], ["Si", 0.4986, 0.0014, 0.2633], ["Si", 0.7514, 0.2486, 0.2633], ["Si", 0.4986, 0.5014, 0.2633], ["Si", 0.7514, 0.7486, 0.2633], ["Ge", 0.1236, 0.3736, 0.2196], ["Si", 0.3764, 0.1264, 0.2196], ["Ge", 0.1236, 0.8736, 0.2196], ["Si", 0.3764, 0.6264, 0.2196], ["Ge", 0.6236, 0.3736, 0.2196], ["Si", 0.8764, 0.1264, 0.2196], ["Ge", 0.6236, 0.8736, 0.2196], ["Si", 0.8764, 0.6264, 0.2196], ["Si", 0.9986, 0.2486, 0.1749], ["Ge", 0.2514, 0.0014, 0.1749], ["Si", 0.9986, 0.7486, 0.1749], ["Ge", 0.2514, 0.5014, 0.1749], ["Si", 0.4986, 0.2486, 0.1749], ["Ge", 0.7514, 0.0014, 0.1749], ["Si", 0.4986, 0.7486, 0.1749], ["Ge", 0.7514, 0.5014, 0.1749], ["Si", 0.1236, 0.1264, 0.1312], ["Si", 0.3764, 0.3736, 0.1312], ["Si", 0.1236, 0.6264, 0.1312], ["Si", 0.3764, 0.8736, 0.1312], ["Si", 0.6236, 0.1264, 0.1312], ["Si", 0.8764, 0.3736, 0.1312], ["Si", 0.6236, 0.6264, 0.1312], ["Si", 0.8764, 0.8736, 0.1312], ["Si", 0.9987, 0.0027, 0.0855], ["Si", 0.2505, 0.2481, 0.0885], ["Si", 0.9945, 0.5049, 0.0894], ["Si", 0.2524, 0.7477, 0.0851], ["Si", 0.4927, 0.0055, 0.0878], ["Si", 0.7467, 0.251, 0.0849], ["Si", 0.4983, 0.5006, 0.087], ["Si", 0.7452, 0.7525, 0.0904], ["Ge", 0.1138, 0.3742, 0.0471], ["Si", 0.3865, 0.1433, 0.0431], ["Ge", 0.1244, 0.8721, 0.0405], ["Si", 0.3803, 0.6219, 0.0392], ["Ge", 0.6119, 0.3727, 0.0396], ["Si", 0.8735, 0.1317, 0.0387], ["Ge", 0.6105, 0.8666, 0.0457], ["Si", 0.8756, 0.6374, 0.0483], ["Si", 0.0217, 0.2419, 0.9975], ["Ge", 0.2409, 0.0266, 0.0008], ["Si", 0.9759, 0.764, 0.0001], ["Ge", 0.2562, 0.4729, 0.9997], ["Si", 0.4772, 0.2904, 0.9854], ["Ge", 0.763, 0.9658, 0.0031], ["Si", 0.5198, 0.7308, 0.9942], ["Ge", 0.7372, 0.5286, 0.0042], ["Y", 0.3661, 0.4714, 0.9021], ["Ta", 0.8691, 0.527, 0.8366], ["O", 0.3155, 0.2239, 0.7504], ["O", 0.468, 0.182, 0.6288], ["O", 0.5207, 0.3849, 0.9454], ["O", 0.9843, 0.1952, 0.5588], ["O", 0.1719, 0.5226, 0.6315], ["O", 0.6847, 0.9236, 0.7716], ["O", 0.2571, 0.0042, 0.9437], ["O", 0.3606, 0.4582, 0.5559], ["Y", 0.3162, 0.0495, 0.6167], ["Y", 0.1526, 0.6519, 0.8193], ["O", 0.8769, 0.8156, 0.7347], ["O", 0.6996, 0.2065, 0.9064], ["O", 0.8141, 0.3613, 0.8498], ["O", 0.0455, 0.4482, 0.7405], ["O", 0.6263, 0.0524, 0.6968], ["O", 0.2099, 0.5141, 0.9462], ["O", 0.3812, 0.3933, 0.6852], ["Y", 0.5564, 0.512, 0.556], ["O", 0.4848, 0.9291, 0.604], ["Ta", 0.2022, 0.115, 0.7175], ["O", 0.1214, 0.1365, 0.9856], ["O", 0.6704, 0.7486, 0.8297], ["O", 0.1615, 0.9587, 0.7431], ["O", 0.2191, 0.6511, 0.7532], ["Y", 0.8362, 0.8264, 0.8028], ["O", 0.4768, 0.7937, 0.7749], ["O", 0.4485, 0.5224, 0.755], ["Y", 0.3935, 0.1951, 0.8314], ["Y", 0.0039, 0.5085, 0.9329], ["O", 0.532, 0.0008, 0.4858], ["O", 0.074, 0.5087, 0.4815], ["O", 0.1209, 0.0394, 0.6585], ["O", 0.9388, 0.6454, 0.7959], ["O", 0.6745, 0.9709, 0.866], ["Ta", 0.6727, 0.3393, 0.7983], ["O", 0.2188, 0.9886, 0.5571], ["O", 0.686, 0.9592, 0.9509], ["O", 0.8052, 0.601, 0.8832], ["Y", 0.5433, 0.5342, 0.6927], ["O", 0.0232, 0.1282, 0.8718], ["O", 0.8018, 0.1981, 0.62], ["O", 0.345, 0.0515, 0.6915], ["O", 0.2495, 0.0732, 0.8525], ["Y", 0.6611, 0.8262, 0.7088], ["O", 0.734, 0.2194, 0.4824], ["O", 0.4595, 0.0641, 0.8847], ["Y", 0.7913, 0.1947, 0.5458], ["O", 0.4668, 0.8154, 0.8597], ["O", 0.0822, 0.186, 0.7637], ["O", 0.4718, 0.7887, 0.9495], ["Y", 0.1504, 0.1521, 0.5281], ["O", 0.9958, 0.7171, 0.6643], ["O", 0.5196, 0.1589, 0.9635], ["O", 0.3188, 0.5744, 0.843], ["O", 0.4687, 0.0374, 0.7968], ["Y", 0.6756, 0.4188, 0.9063], ["Y", 0.4806, 0.2093, 0.6989], ["Ta", 0.5563, 0.9064, 0.8159], ["O", 0.7253, 0.5108, 0.796], ["O", 0.6378, 0.6461, 0.9766], ["Ta", 0.1388, 0.6847, 0.6244], ["O", 0.2594, 0.2943, 0.4832], ["O", 0.6394, 0.3621, 0.67], ["O", 0.813, 0.5347, 0.6259], ["Y", 0.3207, 0.8015, 0.727], ["O", 0.8834, 0.3811, 0.4522], ["O", 0.2124, 0.2225, 0.5962], ["Y", 0.2718, 0.4972, 0.4973], ["O", 0.9176, 0.1128, 0.7052], ["O", 0.4882, 0.742, 0.6853], ["O", 0.7791, 0.8765, 0.6507], ["O", 0.296, 0.3035, 0.8797], ["O", 0.0132, 0.7447, 0.5819], ["O", 0.2539, 0.7218, 0.5792], ["Y", 0.5018, 0.6142, 0.8146], ["Y", 0.6277, 0.8833, 0.5278], ["O", 0.3677, 0.8782, 0.4478], ["Y", 0.8352, 0.1306, 0.8598], ["Ta", 0.9815, 0.2917, 0.727], ["Y", 0.9116, 0.6177, 0.7203], ["O", 0.6242, 0.708, 0.5712], ["O", 0.6938, 0.3694, 0.575], ["Y", 0.0965, 0.0243, 0.8139], ["O", 0.8076, 0.47, 0.9567], ["O", 0.0176, 0.6837, 0.9601], ["Y", 0.3082, 0.9095, 0.8866], ["O", 0.0157, 0.3088, 0.9507], ["O", 0.1358, 0.1291, 0.451], ["Y", 0.3254, 0.3841, 0.6175], ["O", 0.7201, 0.6339, 0.7066], ["O", 0.1561, 0.8377, 0.8408], ["O", 0.8395, 0.3022, 0.7596], ["O", 0.0335, 0.9676, 0.4914], ["Y", 0.0258, 0.2006, 0.6288], ["O", 0.1371, 0.2603, 0.6884], ["O", 0.4752, 0.5003, 0.4849], ["Y", 0.8215, 0.7206, 0.6081], ["Y", 0.436, 0.7401, 0.6168], ["Y", 0.7534, 0.106, 0.7478], ["Y", 0.1368, 0.827, 0.5309], ["Y", 0.969, 0.9209, 0.6861], ["O", 0.8988, 0.0094, 0.8068], ["Y", 0.6383, 0.0472, 0.6261], ["O", 0.8793, 0.8665, 0.9835], ["O", 0.0299, 0.5141, 0.8604], ["O", 0.9167, 0.3471, 0.6701], ["Y", 0.6256, 0.7449, 0.9022], ["O", 0.5411, 0.3589, 0.8364], ["O", 0.2381, 0.7097, 0.4831], ["Ta", 0.598, 0.0762, 0.9184], ["O", 0.4861, 0.5432, 0.6222], ["O", 0.6398, 0.627, 0.451], ["O", 0.7609, 0.8052, 0.4849], ["O", 0.3307, 0.3322, 0.9812], ["Ta", 0.7652, 0.3695, 0.6328], ["O", 0.7208, 0.0168, 0.5629], ["O", 0.2485, 0.7732, 0.6601], ["O", 0.7027, 0.1736, 0.8118], ["Y", 0.272, 0.4428, 0.7379], ["O", 0.599, 0.2842, 0.7492], ["O", 0.55, 0.5695, 0.8857], ["Y", 0.1697, 0.1803, 0.9123]]}, "definitions": "The barrier for holes is the channel's valence edge less the insulator's, and that for electrons is the insulator's conduction edge less the channel's. By our own rule, the glass's valence edge passes over one filled level for every 20 anions, which in oxides usually puts it 0.2 to 0.7 eV under the highest, and with nitrogen can put it further. Its conduction edge passes over up to as many empty levels that are spread over fewer than ten atoms.", "run_times": ["r²SCAN and HSE06 on the channel's crystal in our DFT code (8 atoms): 120 s on 16 vCPUs (Intel Xeon).", "melt, quench and vibrations of the glass with PET-MAD, 6 runs (97 atoms): 1,615 to 3,636 s each on 4 vCPUs (AMD EPYC).", "r²SCAN relaxation of the glass in our DFT code, 6 runs (97 atoms): 122 to 611 s each on 16 vCPUs (AMD EPYC, Intel Xeon).", "levels of the glass in our DFT code, once with HSE06 and twice with dielectric-dependent PBE0, 6 runs (97 atoms): 213 to 469 s each on 16 vCPUs (AMD EPYC, Intel Xeon).", "melt and quench of the insulator on the channel with PET-MAD, 10 runs (212 atoms): 648 to 1,425 s each on 16 vCPUs (AMD EPYC, Intel Xeon).", "r²SCAN relaxation of the stack in our DFT code, 10 runs (212 atoms): 119 to 615 s each on 16 vCPUs (AMD EPYC, Intel Xeon)."]}